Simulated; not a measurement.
{"fragment": "Si2Cl6", "formula": "Si2Cl6", "covered_by": "O*, 12 in the cell, or 9.7 a nm²", "face": "tetragonal MoSi₂(112)", "about": "Part of a network of reactions for the thermal atomic layer deposition of MoSi2 on itself. The slab was cut from the crystal at rev-vdW-DF2's lattice (a = 3.215, c = 7.867 Å), and is 8.3 Å thick, with its lowest 57% of atoms held and Si outermost. In rev-vdW-DF2 it had the lowest surface energy of 19 endings of 9 low-index faces that aren't polar, each in its smallest cell, at chemical potentials midway between those of the film's equilibria with its two neighbouring solids. In rev-vdW-DF2's tests of this slab with Cl, CO and an adatom, a finer k-mesh than the energies' moved an energy of adsorption by up to 0.02 eV (1.8%), a wider cell (where the site was the same) by 0.03 eV (2.3%), and more held layers by 0.09 eV (7.4%), where the percentages are of those energies' mean size. Its outer atoms shift off their symmetric places, in patterns that lie within 0.02 eV a cell of one another. The film is taken to be this form of the crystal, though it may grow in another, or be amorphous.", "method": "Plane-wave PAW DFT in our DFT code. rev-vdW-DF2 made the structures and vibrations, from starts that learned potentials proposed, and r²SCAN+rVV10, optB88-vdW and RPBE are single points on those structures. optB88-vdW is close kin to rev-vdW-DF2, so their agreement shows little. RPBE has no dispersion, so it binds large fragments too weakly, to the slab and to each other. A star marks what is adsorbed. Energies are electronic, with no zero-point energy unless they say so. PET-MAD ran with D3 dispersion. The slab is Mo24Si60, with its lowest 48 atoms held, in a cell of 1.24 nm² by 27.5 Å, with a dipole correction. Its k-mesh is 2×2 shifted for structures and 3×3 for energies, which are extrapolated from a Gaussian smearing of 0.2 eV. Each energy had a search for lower electronic states. rev-vdW-DF2's also tested for a magnet, and the other methods have spin only where it found one. In a bond or a structure the slab's atoms are marked (s) and the layer's (l), and z is from the slab's highest atom under the layer alone. Atoms count as bonded within 1.22 times the sum of their covalent radii plus 0.1 Å, and hollows of different stacking aren't told apart. Wavenumbers are with the slab held still, so by the reduced mass the stretch of a bond to one of its atoms is too low, by up to about half where that atom is much the lighter. The layer is held still too, so the stretch of a heavy atom's bond to one of its light atoms can be several times too low. The layer's copies are spectators, and whatever the equation names is added to them. Every structure has that same count, which stay whole on the slab but are arranged anew, and its energy is taken against the layer alone, as its own search arranged it, which needn't be the lowest way. What is added can squeeze the spectators into the rest of a small cell, which can cost more than on a wide face at this coverage. Only a metal atom that is added, bare or in a complex, may bond to spectators, and not if one of its ligands is their like. Any other bond to one counts as another species, and so as another step. Whether such a layer would form, or last at a process's temperature, isn't tested here.", "the_layer_alone_in_rev-vdW-DF2": {"copies_by_their_bonds": {"O to 2 Si": 7, "O to 1 Mo and 2 Si": 5}, "it_rebuilds_the_face": "It moves atoms of the slab by up to about 1.4 Å."}, "known_errors": ["Against 9 binding energies of H, O and small molecules on Ru, Rh and Ir, derived from measurements, the mean absolute error was 0.33 eV (29% of the mean size) in rev-vdW-DF2, 0.49 (43%) in r²SCAN+rVV10, 0.33 (29%) in optB88-vdW and 0.29 (25%) in RPBE. In rev-vdW-DF2, all of them were too strong. RPBE's error is mostly that of NH₃ and two alkanes, which it binds too weakly or not at all. In rev-vdW-DF2, 7 differences between them of over 0.2 eV (0.61 on average) were 25% off, and 100% had the right sign. So rev-vdW-DF2 missed our pass mark (0.2 eV and 25%, with differences under 50% off and 85% right in sign). Trends between faces are barely tested. No measured case had a halogen, a precursor or a large ligand, or was on Mo or a compound.", "That check is of clean faces. Among spectators only two values were checked, water's binding among O on Ru and CO's barrier to burning among O on Rh (with 0.44 of a layer, against the measured 0.5), and the mean absolute error was 0.18 eV (20% of the mean size) in rev-vdW-DF2, 0.33 (37%) in r²SCAN+rVV10, 0.18 (21%) in optB88-vdW and 0.27 (30%) in RPBE. These are too few for a pass.", "A lower arrangement may exist. A fragment that is no step's reactant has seldom had such a start.", "Of 161 random states and tops on covered faces, a search twice as long from another seed found one lower by over 0.1 eV for 29 (18%), by 1.12 eV at most, and only a higher one for 25. It found one for 1 of the 2 that had none.", "In 14 random cases with no spin in the narrower cells, VASP's r²SCAN+rVV10 gave the saddles' heights over their two ends within 0.008 eV of this program's on average (1.0% of their mean size), and 0.04 eV at worst."], "search": "The learned potential PET-MAD relaxed 56 starts, and then 32 changes to the lowest. The starts brought the free molecule down onto the layer or into a hole in it, or took its poses from the clean face, so a lower form may lie behind a barrier. Some were set aside, as one of the slab's atoms left its site (1 start). Another learned potential relaxed the lowest again. DFT relaxed 5 of the proposed structures. The given state is from one that was taken from the path of a step.", "reaction": "Si2Cl6(g) → Si2Cl6*", "its_energy_eV": {"covered": {"rev-vdW-DF2": -0.67, "r²SCAN+rVV10": -0.71, "optB88-vdW": -0.89, "RPBE": 0.43, "range": "1.32 eV, 196% of their mean size (0.22 eV without RPBE)", "signs": "differ, but only by RPBE's"}, "clean": {"rev-vdW-DF2": -0.58, "r²SCAN+rVV10": -0.6, "optB88-vdW": -0.73, "RPBE": 0.38}}, "rise_from_the_clean_face_eV": {"rev-vdW-DF2": -0.09, "r²SCAN+rVV10": -0.12, "optB88-vdW": -0.16, "RPBE": 0.05, "range": "0.21 eV, 200% of their mean size (0.07 eV without RPBE)", "signs": "differ, but only by RPBE's"}, "in_rev-vdW-DF2": {"bonded": "no bond to the slab", "bonded_on_the_clean_face": "no bond to the slab", "bonds_to_the_slab_Å": "none, and the nearest contact is 3.19 Å", "own_bonds_Å": {"Cl1–Si2": 2.04, "Si2–Cl3": 2.06, "Si2–Cl4": 2.03, "Si2–Si5": 2.37, "Si5–Cl6": 2.06, "Si5–Cl7": 2.05, "Si5–Cl8": 2.04}, "bader_charge_e": 0.03, "bader_charges_e": {"Cl1": -0.71, "Si2": 2.17, "Cl3": -0.71, "Cl4": -0.7, "Si5": 2.12, "Cl6": -0.71, "Cl7": -0.72, "Cl8": -0.71}, "work_function_eV": {"the_layer_alone": 5.49, "with_it": 5.07}, "wavenumbers_cm-1": "11 14 18 32 35 39 42 77 82 114 116 129 166 170 198 201 226 326 429 547 553 570 587 590", "to_the_nearest_spectators_Å": ["Cl4–O(l) 3.30", "Cl3–O(l) 3.35", "Cl6–O(l) 3.43"], "structure_Å": "Cl1 0.00 0.00 5.53; Si2 0.54 0.10 3.56; Cl3 -0.25 -1.55 2.61; Cl4 -0.18 1.81 2.73; Si5 2.90 0.00 3.40; Cl6 3.65 1.66 2.45; Cl7 3.45 -1.68 2.35; Cl8 3.73 -0.09 5.27; O(l) -0.23 3.07 -0.32; O(l) -1.95 -1.87 -0.27; O(l) 1.55 1.13 -0.20"}, "notes_on_the_results": {"doubts": ["Si2Cl6*, with the layer, moves an atom of the slab by about 1.57 Å, so it doesn't simply lie on the face as that was cut."]}, "run_times": ["a search for a fragment's layers with the learned potential PET-MAD (105 atoms): 2,355 s on 16 vCPUs (AMD EPYC).", "anneals by molecular dynamics, and relaxations with a learned potential, and not DFT (96 atoms): 100 s on one shared H100.", "relaxations with a learned potential, and not DFT, 2 runs (96 to 104 atoms): 1 s each on one shared H100.", "rev-vdW-DF2 relaxation of a slab in our DFT code, 10 runs (96 to 104 atoms): 49 to 494 s each on 16 vCPUs (AMD EPYC, Intel Xeon).", "rev-vdW-DF2 single point on a slab in our DFT code, with a search for lower electronic states, 6 runs (96 to 104 atoms): 21 to 313 s each on 16 vCPUs (AMD EPYC, Intel Xeon).", "a search for a fragment's poses with the learned potential PET-MAD (92 atoms): 610 s on 16 vCPUs (AMD EPYC).", "a search for a fragment's poses among spectators with the learned potential PET-MAD (104 atoms): 536 s on 16 vCPUs (AMD EPYC).", "r²SCAN+rVV10 single point on a slab in our DFT code, with a search for lower electronic states, 3 runs (96 to 104 atoms): 166 to 492 s each on 16 vCPUs (AMD EPYC, Intel Xeon).", "optB88-vdW single point on a slab in our DFT code, with a search for lower electronic states, 3 runs (96 to 104 atoms): 58 to 106 s each on 16 vCPUs (Intel Xeon).", "RPBE single point on a slab in our DFT code, with a search for lower electronic states, 3 runs (96 to 104 atoms): 25 to 94 s each on 16 vCPUs (AMD EPYC, Intel Xeon).", "rev-vdW-DF2 force constants of an adsorbate by finite differences in our DFT code, 2 runs (104 atoms): 450 to 720 s each on 16 vCPUs (AMD EPYC, Intel Xeon)."]}